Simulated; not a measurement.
{"formula": "Sr2Cu4GeSi3", "space_group": "P-4m2", "property": "electric field gradients and quadrupole couplings", "method": {"name": "r²SCAN", "program": "dft", "known_error": "In our tests on 74 crystals, 83 quadrupole couplings of various elements lay typically 10% from the measured ones, and within 25% four times in five, though small ones can be far off."}, "caution": "Some of these results are doubtful; see the notes after them.", "structure": {"cell": {"a": 4.166, "c": 10.104}, "sites": [["Sr", "2g", 0, 0.5, 0.2459], ["Cu", "1a", 0, 0, 0], ["Cu", "1b", 0.5, 0.5, 0], ["Cu", "2g", 0, 0.5, 0.6325], ["Ge", "1c", 0.5, 0.5, 0.5], ["Si", "1d", 0, 0, 0.5], ["Si", "2g", 0, 0.5, 0.8775]], "relaxed_in": "r²SCAN", "starting_structure": "a calculated one from the Alexandria database"}, "values": {"sites": null}, "ground_state": {"method": "r²SCAN", "program": "dft", "energy_above_hull_meV_per_atom": 82, "magnetic_order": "none"}, "notes_on_the_results": {"notes": ["The gradients are for atoms at rest. Vzz is the tensor's principal value of largest size, in 10²¹ V/m², and η its asymmetry. C_Q is the size of eQVzz/h, for ⁶³Cu, which has spin 3/2 and Q = −220 mb (Stone, IAEA, INDC(NDS)-0833, 2021). A site's number counts its element's sites in the structure's order. None is given as a value, since a gradient at Cu didn't settle.", "At Cu1, Vzz = −0.157 along c and η = 0, so ⁶³Cu has C_Q = 0.836 MHz and its NQR line at 0.418 MHz. A coarser mesh of k-points changes it by 24%.", "The gradient at Cu2 didn't settle, since its Vzz of about −0.09 changes by 0.04 on a coarser mesh of k-points.", "At Cu3, Vzz = −1.24 along c (towards a neighbouring Si) and η = 0.39, so ⁶³Cu has C_Q = 6.57 MHz and its NQR line at 3.37 MHz.", "By Löwdin's projections, Cu1's d orbitals hold 9.67 electrons, and dxy + dx²−y² − (dxz + dyz)/2 − dz² is 0.00, with z along the axis of Vzz; Cu3's d orbitals hold 9.67 electrons, and dxy + dx²−y² − (dxz + dyz)/2 − dz² is −0.01, with z along the axis of Vzz. These counts move charge from anions to cations, so they compare only between sites with like neighbours, and to about 0.03 electron. A positive imbalance makes Vzz more positive, but uneven p orbitals, which aren't counted, often outweigh it.", "Vzz at other sites: Sr +2.34, Ge −12.1, Si1 −4.60, Si2 +0.82.", "At another element's site that isn't called unsure, a coarser mesh of k-points may change the gradient by up to a quarter, or by 0.04 × 10²¹ V/m² where it is small."]}, "run_times": {"this_property": ["r²SCAN single point with electric field gradients (10 atoms, 2,250 k-points): 33 s on 16 vCPUs (AMD EPYC).", "r²SCAN single point with electric field gradients (10 atoms, 1,024 k-points): 64 s on 4 vCPUs (AMD EPYC).", "r²SCAN single point (10 atoms, 486 k-points): 30 s on 4 vCPUs (AMD EPYC).", "Together these used 15 vCPU-minutes."]}}